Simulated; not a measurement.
{"material": "Ba in Ru", "family": "solutes and basal stacking faults in ruthenium and titanium", "design": {"metal": "Ru", "solute": "Ba"}, "subject": "A solute's effect on the basal stacking fault I₂ of an hcp metal", "method": "The DFT code: r²SCAN with PAW at 420 eV and Gaussian smearing of 0.2 eV, extrapolated to none. Periodic stacks of six basal layers of four atoms, with and without the intrinsic fault I₂, have their atoms relaxed in a fixed cell, on a mesh of 17×17×6 k-points in Ru and 15×15×6 in Ti. A solute's volume comes from the stress in a crystal of 96 atoms, which the learned potential PET-OMat (for Ru) or PET-MAD (for Ti) relaxes first. V, Cr, Mn, Fe and Co are given a starting spin. If that potential finds that a rattle lowers any stack with the solute, all four start from its rattled minima, on a coarser mesh.", "check_against_measurements": {"summary": "No measured slope was found for any hcp metal, so the checks are on others. Five solutes' slopes in Cu and Ag were off by 60% of their size, and the ratio between two pure fcc metals' faults by about 30%. A sixth slope, of Mg in Al (Kritzinger 1967), whose measured change is within its own error, was missed by 36 mJ/m² for each at.%. The one hcp metal with a measured fault, Co, came out with the wrong sign (−75 mJ/m², against 27, Korner 1983), and so isn't offered.", "properties": {"slope of the stacking-fault energy": {"bar": "unchecked", "least_change_taken_as_resolved": "20 mJ/m² per at.%"}}}, "limits": "All is at 0 K. The solute takes the place of a metal atom and lies at random, so it doesn't gather at the fault, and whether it would dissolve or precipitate isn't tested. Each solute has six images of itself two bond lengths away in its layer, with their spins parallel, and the slope is that between 0 and 4.2 at.%. A solute with spin starts from one state in each cell, and no lower one is sought.", "values": [{"property": "volume that one dissolved atom adds", "value": 12.67, "unit": "Å³"}, {"property": "stacking-fault energy of the pure metal", "value": 702.062, "unit": "mJ/m²"}, {"property": "slope of the stacking-fault energy", "value": -57.818, "unit": "mJ/m² per at.%"}], "report": "Ru is hcp here, with a = 2.704 Å, c = 4.262 Å and a bulk modulus of 339 GPa.\nIn the grain, Ba (in place of one Ru, 12 neighbours at 2.76–2.82 Å and the next at 3.77) changes the volume by +12.67 Å³, or +94% of one Ru atom's. The learned potential PET-OMat relaxed that cell, and r²SCAN relaxed it further.\nAt 0 K, the intrinsic stacking fault of pure Ru costs 702.1 mJ/m². With Ba as a quarter of the first, second or third layer from the fault, it costs 153.7, 474.8 or 754.9. Their mean, 461.2, stands for a random solution of 4.2 at.%, at that solution's own volume, so each at.% changes the fault's energy by -57.82 mJ/m².\nIn the learned potential PET-OMat a rattle lowers at least one of the stacks with Ba, so DFT relaxed all four from that potential's rattled minima. Ba ends 0.00 Å from the centre of its neighbours with no fault, and 0.22, 0.19 and 0.00 Å with one.", "cells": [{"cell": "clean grain", "k_mesh": [5, 5, 5], "energy_eV": -565507.420461315, "stress_GPa": [[-0.1759, 0.0, -0.0], [0.0, -0.1759, -0.0], [-0.0, -0.0, -0.1115]], "total_site_moment_bohr_magnetons": 0.0, "start_made_by": "the ideal lattice", "start_angstrom": {"symbols": ["Ru", "Ru", "Ru", "Ru", "Ru", "Ru", "Ru", "Ru", "Ru", "Ru", "Ru", "Ru", "Ru", "Ru", "Ru", "Ru", "Ru", "Ru", "Ru", "Ru", "Ru", "Ru", "Ru", "Ru", "Ru", "Ru", "Ru", "Ru", "Ru", "Ru", "Ru", "Ru", "Ru", "Ru", "Ru", "Ru", "Ru", "Ru", "Ru", "Ru", "Ru", "Ru", "Ru", "Ru", "Ru", "Ru", "Ru", "Ru", "Ru", "Ru", "Ru", "Ru", "Ru", "Ru", "Ru", "Ru", "Ru", "Ru", "Ru", "Ru", "Ru", "Ru", "Ru", "Ru", "Ru", "Ru", "Ru", "Ru", "Ru", "Ru", "Ru", "Ru", "Ru", "Ru", "Ru", "Ru", "Ru", "Ru", "Ru", "Ru", "Ru", "Ru", "Ru", "Ru", "Ru", "Ru", "Ru", "Ru", "Ru", "Ru", "Ru", "Ru", "Ru", "Ru", "Ru", "Ru"], "cell": [[10.8148, 0.0, 0.0], [-5.4074, 9.365892, 0.0], [0.0, 0.0, 12.7848]], "positions": [[0.0, 0.0, 0.0], [0.0, 1.560982, 2.1308], [0.0, 0.0, 4.2616], [0.0, 1.560982, 6.3924], [0.0, 0.0, 8.5232], [0.0, 1.560982, 10.654], [-1.35185, 2.341473, 0.0], [-1.35185, 3.902455, 2.1308], [-1.35185, 2.341473, 4.2616], [-1.35185, 3.902455, 6.3924], [-1.35185, 2.341473, 8.5232], [-1.35185, 3.902455, 10.654], [-2.7037, 4.682946, 0.0], [-2.7037, 6.243928, 2.1308], [-2.7037, 4.682946, 4.2616], [-2.7037, 6.243928, 6.3924], [-2.7037, 4.682946, 8.5232], [-2.7037, 6.243928, 10.654], [-4.05555, 7.024419, 0.0], [-4.05555, 8.585401, 2.1308], [-4.05555, 7.024419, 4.2616], [-4.05555, 8.585401, 6.3924], [-4.05555, 7.024419, 8.5232], [-4.05555, 8.585401, 10.654], [2.7037, 0.0, 0.0], [2.7037, 1.560982, 2.1308], [2.7037, 0.0, 4.2616], [2.7037, 1.560982, 6.3924], [2.7037, 0.0, 8.5232], [2.7037, 1.560982, 10.654], [1.35185, 2.341473, 0.0], [1.35185, 3.902455, 2.1308], [1.35185, 2.341473, 4.2616], [1.35185, 3.902455, 6.3924], [1.35185, 2.341473, 8.5232], [1.35185, 3.902455, 10.654], [0.0, 4.682946, 0.0], [0.0, 6.243928, 2.1308], [0.0, 4.682946, 4.2616], [0.0, 6.243928, 6.3924], [0.0, 4.682946, 8.5232], [0.0, 6.243928, 10.654], [-1.35185, 7.024419, 0.0], [-1.35185, 8.585401, 2.1308], [-1.35185, 7.024419, 4.2616], [-1.35185, 8.585401, 6.3924], [-1.35185, 7.024419, 8.5232], [-1.35185, 8.585401, 10.654], [5.4074, 0.0, 0.0], [5.4074, 1.560982, 2.1308], [5.4074, 0.0, 4.2616], [5.4074, 1.560982, 6.3924], [5.4074, 0.0, 8.5232], [5.4074, 1.560982, 10.654], [4.05555, 2.341473, 0.0], [4.05555, 3.902455, 2.1308], [4.05555, 2.341473, 4.2616], [4.05555, 3.902455, 6.3924], [4.05555, 2.341473, 8.5232], [4.05555, 3.902455, 10.654], [2.7037, 4.682946, 0.0], [2.7037, 6.243928, 2.1308], [2.7037, 4.682946, 4.2616], [2.7037, 6.243928, 6.3924], [2.7037, 4.682946, 8.5232], [2.7037, 6.243928, 10.654], [1.35185, 7.024419, 0.0], [1.35185, 8.585401, 2.1308], [1.35185, 7.024419, 4.2616], [1.35185, 8.585401, 6.3924], [1.35185, 7.024419, 8.5232], [1.35185, 8.585401, 10.654], [8.1111, 0.0, 0.0], [8.1111, 1.560982, 2.1308], [8.1111, 0.0, 4.2616], [8.1111, 1.560982, 6.3924], [8.1111, 0.0, 8.5232], [8.1111, 1.560982, 10.654], [6.75925, 2.341473, 0.0], [6.75925, 3.902455, 2.1308], [6.75925, 2.341473, 4.2616], [6.75925, 3.902455, 6.3924], [6.75925, 2.341473, 8.5232], [6.75925, 3.902455, 10.654], [5.4074, 4.682946, 0.0], [5.4074, 6.243928, 2.1308], [5.4074, 4.682946, 4.2616], [5.4074, 6.243928, 6.3924], [5.4074, 4.682946, 8.5232], [5.4074, 6.243928, 10.654], [4.05555, 7.024419, 0.0], [4.05555, 8.585401, 2.1308], [4.05555, 7.024419, 4.2616], [4.05555, 8.585401, 6.3924], [4.05555, 7.024419, 8.5232], [4.05555, 8.585401, 10.654]]}, "relaxed_by_dft_angstrom": {"symbols": ["Ru", "Ru", "Ru", "Ru", "Ru", "Ru", "Ru", "Ru", "Ru", "Ru", "Ru", "Ru", "Ru", "Ru", "Ru", "Ru", "Ru", "Ru", "Ru", "Ru", "Ru", "Ru", "Ru", "Ru", "Ru", "Ru", "Ru", "Ru", "Ru", "Ru", "Ru", "Ru", "Ru", "Ru", "Ru", "Ru", "Ru", "Ru", "Ru", "Ru", "Ru", "Ru", "Ru", "Ru", "Ru", "Ru", "Ru", "Ru", "Ru", "Ru", "Ru", "Ru", "Ru", "Ru", "Ru", "Ru", "Ru", "Ru", "Ru", "Ru", "Ru", "Ru", "Ru", "Ru", "Ru", "Ru", "Ru", "Ru", "Ru", "Ru", "Ru", "Ru", "Ru", "Ru", "Ru", "Ru", "Ru", "Ru", "Ru", "Ru", "Ru", "Ru", "Ru", "Ru", "Ru", "Ru", "Ru", "Ru", "Ru", "Ru", "Ru", "Ru", "Ru", "Ru", "Ru", "Ru"], "cell": [[10.8148, 0.0, 0.0], [-5.4074, 9.365892, 0.0], [0.0, 0.0, 12.7848]], "positions": [[-0.0, -0.0, -0.0], [0.0, 1.560982, 2.1308], [-0.0, -0.0, 4.2616], [0.0, 1.560982, 6.3924], [-0.0, -0.0, 8.5232], [0.0, 1.560982, 10.654], [-1.35185, 2.341473, -0.0], [-1.35185, 3.902455, 2.1308], [-1.35185, 2.341473, 4.2616], [-1.35185, 3.902455, 6.3924], [-1.35185, 2.341473, 8.5232], [-1.35185, 3.902455, 10.654], [-2.7037, 4.682946, -0.0], [-2.7037, 6.243928, 2.1308], [-2.7037, 4.682946, 4.2616], [-2.7037, 6.243928, 6.3924], [-2.7037, 4.682946, 8.5232], [-2.7037, 6.243928, 10.654], [-4.05555, 7.024419, -0.0], [-4.05555, 8.585401, 2.1308], [-4.05555, 7.024419, 4.2616], [-4.05555, 8.585401, 6.3924], [-4.05555, 7.024419, 8.5232], [-4.05555, 8.585401, 10.654], [2.7037, -0.0, -0.0], [2.7037, 1.560982, 2.1308], [2.7037, -0.0, 4.2616], [2.7037, 1.560982, 6.3924], [2.7037, -0.0, 8.5232], [2.7037, 1.560982, 10.654], [1.35185, 2.341473, -0.0], [1.35185, 3.902455, 2.1308], [1.35185, 2.341473, 4.2616], [1.35185, 3.902455, 6.3924], [1.35185, 2.341473, 8.5232], [1.35185, 3.902455, 10.654], [-0.0, 4.682946, -0.0], [0.0, 6.243928, 2.1308], [-0.0, 4.682946, 4.2616], [0.0, 6.243928, 6.3924], [-0.0, 4.682946, 8.5232], [0.0, 6.243928, 10.654], [-1.35185, 7.024419, -0.0], [-1.35185, 8.585401, 2.1308], [-1.35185, 7.024419, 4.2616], [-1.35185, 8.585401, 6.3924], [-1.35185, 7.024419, 8.5232], [-1.35185, 8.585401, 10.654], [5.4074, -0.0, -0.0], [5.4074, 1.560982, 2.1308], [5.4074, -0.0, 4.2616], [5.4074, 1.560982, 6.3924], [5.4074, -0.0, 8.5232], [5.4074, 1.560982, 10.654], [4.05555, 2.341473, -0.0], [4.05555, 3.902455, 2.1308], [4.05555, 2.341473, 4.2616], [4.05555, 3.902455, 6.3924], [4.05555, 2.341473, 8.5232], [4.05555, 3.902455, 10.654], [2.7037, 4.682946, -0.0], [2.7037, 6.243928, 2.1308], [2.7037, 4.682946, 4.2616], [2.7037, 6.243928, 6.3924], [2.7037, 4.682946, 8.5232], [2.7037, 6.243928, 10.654], [1.35185, 7.024419, -0.0], [1.35185, 8.585401, 2.1308], [1.35185, 7.024419, 4.2616], [1.35185, 8.585401, 6.3924], [1.35185, 7.024419, 8.5232], [1.35185, 8.585401, 10.654], [8.1111, -0.0, -0.0], [8.1111, 1.560982, 2.1308], [8.1111, -0.0, 4.2616], [8.1111, 1.560982, 6.3924], [8.1111, -0.0, 8.5232], [8.1111, 1.560982, 10.654], [6.75925, 2.341473, -0.0], [6.75925, 3.902455, 2.1308], [6.75925, 2.341473, 4.2616], [6.75925, 3.902455, 6.3924], [6.75925, 2.341473, 8.5232], [6.75925, 3.902455, 10.654], [5.4074, 4.682946, -0.0], [5.4074, 6.243928, 2.1308], [5.4074, 4.682946, 4.2616], [5.4074, 6.243928, 6.3924], [5.4074, 4.682946, 8.5232], [5.4074, 6.243928, 10.654], [4.05555, 7.024419, -0.0], [4.05555, 8.585401, 2.1308], [4.05555, 7.024419, 4.2616], [4.05555, 8.585401, 6.3924], [4.05555, 7.024419, 8.5232], [4.05555, 8.585401, 10.654]]}}, {"cell": "grain with one Ba", "site": "in place of one Ru, 12 neighbours at 2.76–2.82 Å and the next at 3.77", "energy_from_the_grain_eV": 0.0, "k_mesh": [5, 5, 5], "energy_eV": -565575.220861645, "stress_GPa": [[-3.3181, -0.0, -0.0], [-0.0, -3.3181, -0.0], [-0.0, -0.0, -3.7741]], "total_site_moment_bohr_magnetons": 0.0, "start_made_by": "relaxation in the learned potential PET-OMat", "start_angstrom": {"symbols": ["Ba", "Ru", "Ru", "Ru", "Ru", "Ru", "Ru", "Ru", "Ru", "Ru", "Ru", "Ru", "Ru", "Ru", "Ru", "Ru", "Ru", "Ru", "Ru", "Ru", "Ru", "Ru", "Ru", "Ru", "Ru", "Ru", "Ru", "Ru", "Ru", "Ru", "Ru", "Ru", "Ru", "Ru", "Ru", "Ru", "Ru", "Ru", "Ru", "Ru", "Ru", "Ru", "Ru", "Ru", "Ru", "Ru", "Ru", "Ru", "Ru", "Ru", "Ru", "Ru", "Ru", "Ru", "Ru", "Ru", "Ru", "Ru", "Ru", "Ru", "Ru", "Ru", "Ru", "Ru", "Ru", "Ru", "Ru", "Ru", "Ru", "Ru", "Ru", "Ru", "Ru", "Ru", "Ru", "Ru", "Ru", "Ru", "Ru", "Ru", "Ru", "Ru", "Ru", "Ru", "Ru", "Ru", "Ru", "Ru", "Ru", "Ru", "Ru", "Ru", "Ru", "Ru", "Ru", "Ru"], "cell": [[10.8148, 0.0, 0.0], [-5.4074, 9.365892, 0.0], [0.0, 0.0, 12.7848]], "positions": [[0.000944, 0.003896, 0.004883], [0.000944, 1.64262, 2.251727], [0.000944, 0.003896, 4.270772], [0.000944, 1.563135, 6.397283], [0.000944, 0.003896, 8.523794], [0.000944, 1.64262, 10.542839], [-1.417006, 2.449485, 0.004883], [-1.356379, 3.916896, 2.16048], [-1.366485, 2.355912, 4.293957], [-1.351009, 3.914158, 6.397283], [-1.366485, 2.355912, 8.500609], [-1.356379, 3.916896, 10.634086], [-2.687642, 4.695569, 0.004883], [-2.696361, 6.237812, 2.16048], [-2.705824, 4.685071, 4.276116], [-2.696047, 6.243832, 6.397283], [-2.705824, 4.685071, 8.51845], [-2.696361, 6.237812, 10.634086], [-3.997489, 6.919013, 0.004883], [-3.98728, 8.550427, 2.251727], [-4.053265, 7.009552, 4.293957], [-4.056115, 8.590169, 6.397283], [-4.053265, 7.009552, 8.500609], [-3.98728, 8.550427, 10.542839], [2.827861, 0.009083, 0.004883], [2.698694, 1.561443, 2.135793], [2.721564, 0.012117, 4.293957], [2.709405, 1.567627, 6.397283], [2.721564, 0.012117, 8.500609], [2.698694, 1.561443, 10.658773], [1.418895, 2.449485, 0.004883], [1.358267, 3.916896, 2.16048], [1.368373, 2.355912, 4.293957], [1.352897, 3.914158, 6.397283], [1.368373, 2.355912, 8.500609], [1.358267, 3.916896, 10.634086], [0.000944, 4.677057, 0.004883], [0.000944, 6.247824, 2.137522], [0.000944, 4.694334, 4.271768], [0.000944, 6.247824, 6.397283], [0.000944, 4.694334, 8.522798], [0.000944, 6.247824, 10.657044], [-1.359381, 7.033208, 0.004883], [-1.339037, 8.588765, 2.16048], [-1.344418, 7.02457, 4.271768], [-1.344094, 8.585484, 6.397283], [-1.344418, 7.02457, 8.522798], [-1.339037, 8.588765, 10.634086], [5.408344, -0.013556, 0.004883], [5.408344, 1.56625, 2.142905], [5.408344, 0.00744, 4.276116], [5.408344, 1.570437, 6.397283], [5.408344, 0.00744, 8.51845], [5.408344, 1.56625, 10.651661], [4.059031, 2.346834, 0.004883], [4.057682, 3.905666, 2.142905], [4.055709, 2.344916, 4.26777], [4.061308, 3.903572, 6.397283], [4.055709, 2.344916, 8.526796], [4.057682, 3.905666, 10.651661], [2.68953, 4.695569, 0.004883], [2.698249, 6.237812, 2.16048], [2.707712, 4.685071, 4.276116], [2.697935, 6.243832, 6.397283], [2.707712, 4.685071, 8.51845], [2.698249, 6.237812, 10.634086], [1.361269, 7.033208, 0.004883], [1.340925, 8.588765, 2.16048], [1.346306, 7.02457, 4.271768], [1.345982, 8.585484, 6.397283], [1.346306, 7.02457, 8.522798], [1.340925, 8.588765, 10.634086], [7.988827, 0.009083, 0.004883], [8.117994, 1.561443, 2.135793], [8.095124, 0.012117, 4.293957], [8.107283, 1.567627, 6.397283], [8.095124, 0.012117, 8.500609], [8.117994, 1.561443, 10.658773], [6.757657, 2.346834, 0.004883], [6.759006, 3.905666, 2.142905], [6.760979, 2.344916, 4.26777], [6.75538, 3.903572, 6.397283], [6.760979, 2.344916, 8.526796], [6.759006, 3.905666, 10.651661], [5.408344, 4.683913, 0.004883], [5.408344, 6.254695, 2.135793], [5.408344, 4.687749, 4.26777], [5.408344, 6.242327, 6.397283], [5.408344, 4.687749, 8.526796], [5.408344, 6.254695, 10.658773], [3.999377, 6.919013, 0.004883], [3.989168, 8.550427, 2.251727], [4.055153, 7.009552, 4.293957], [4.058004, 8.590169, 6.397283], [4.055153, 7.009552, 8.500609], [3.989168, 8.550427, 10.542839]]}, "relaxed_by_dft_angstrom": {"symbols": ["Ba", "Ru", "Ru", "Ru", "Ru", "Ru", "Ru", "Ru", "Ru", "Ru", "Ru", "Ru", "Ru", "Ru", "Ru", "Ru", "Ru", "Ru", "Ru", "Ru", "Ru", "Ru", "Ru", "Ru", "Ru", "Ru", "Ru", "Ru", "Ru", "Ru", "Ru", "Ru", "Ru", "Ru", "Ru", "Ru", "Ru", "Ru", "Ru", "Ru", "Ru", "Ru", "Ru", "Ru", "Ru", "Ru", "Ru", "Ru", "Ru", "Ru", "Ru", "Ru", "Ru", "Ru", "Ru", "Ru", "Ru", "Ru", "Ru", "Ru", "Ru", "Ru", "Ru", "Ru", "Ru", "Ru", "Ru", "Ru", "Ru", "Ru", "Ru", "Ru", "Ru", "Ru", "Ru", "Ru", "Ru", "Ru", "Ru", "Ru", "Ru", "Ru", "Ru", "Ru", "Ru", "Ru", "Ru", "Ru", "Ru", "Ru", "Ru", "Ru", "Ru", "Ru", "Ru", "Ru"], "cell": [[10.8148, 0.0, 0.0], [-5.4074, 9.365892, 0.0], [0.0, 0.0, 12.7848]], "positions": [[0.000944, 0.003896, 0.004883], [0.000944, 1.635938, 2.225041], [0.000944, 0.003896, 4.271975], [0.000944, 1.568564, 6.397283], [0.000944, 0.003896, 8.522591], [0.000944, 1.635938, 10.569525], [-1.41383, 2.448901, 0.004883], [-1.354575, 3.912769, 2.159458], [-1.367212, 2.352254, 4.287932], [-1.351077, 3.914425, 6.397283], [-1.367212, 2.352254, 8.506634], [-1.354575, 3.912769, 10.635108], [-2.689416, 4.694544, 0.004883], [-2.699033, 6.241439, 2.159458], [-2.706332, 4.684778, 4.275969], [-2.69585, 6.243639, 6.397283], [-2.706332, 4.684778, 8.518597], [-2.699033, 6.241439, 10.635108], [-3.996407, 6.922056, 0.004883], [-3.993067, 8.553768, 2.225041], [-4.056796, 7.010752, 4.287932], [-4.051414, 8.587455, 6.397283], [-4.056796, 7.010752, 8.506634], [-3.993067, 8.553768, 10.569525], [2.825767, 0.006625, 0.004883], [2.692125, 1.557651, 2.13738], [2.718759, 0.014575, 4.287932], [2.708744, 1.567246, 6.397283], [2.718759, 0.014575, 8.506634], [2.692125, 1.557651, 10.657186], [1.415718, 2.448901, 0.004883], [1.356463, 3.912769, 2.159458], [1.3691, 2.352254, 4.287932], [1.352965, 3.914425, 6.397283], [1.3691, 2.352254, 8.506634], [1.356463, 3.912769, 10.635108], [0.000944, 4.678864, 0.004883], [0.000944, 6.247824, 2.140372], [0.000944, 4.69143, 4.26934], [0.000944, 6.247824, 6.397283], [0.000944, 4.69143, 8.525226], [0.000944, 6.247824, 10.654194], [-1.357816, 7.032305, 0.004883], [-1.343514, 8.589266, 2.159458], [-1.346933, 7.026021, 4.26934], [-1.343829, 8.585409, 6.397283], [-1.346933, 7.026021, 8.525226], [-1.343514, 8.589266, 10.635108], [5.408344, -0.011507, 0.004883], [5.408344, 1.566563, 2.140423], [5.408344, 0.008025, 4.275969], [5.408344, 1.569198, 6.397283], [5.408344, 0.008025, 8.518597], [5.408344, 1.566563, 10.654143], [4.055069, 2.344547, 0.004883], [4.057953, 3.905509, 2.140423], [4.056144, 2.345167, 4.26713], [4.060235, 3.904191, 6.397283], [4.056144, 2.345167, 8.527436], [4.057953, 3.905509, 10.654143], [2.691304, 4.694544, 0.004883], [2.700921, 6.241439, 2.159458], [2.70822, 4.684778, 4.275969], [2.697738, 6.243639, 6.397283], [2.70822, 4.684778, 8.518597], [2.700921, 6.241439, 10.635108], [1.359704, 7.032305, 0.004883], [1.345402, 8.589266, 2.159458], [1.348821, 7.026021, 4.26934], [1.345717, 8.585409, 6.397283], [1.348821, 7.026021, 8.525226], [1.345402, 8.589266, 10.635108], [7.990921, 0.006625, 0.004883], [8.124563, 1.557651, 2.13738], [8.097929, 0.014575, 4.287932], [8.107944, 1.567246, 6.397283], [8.097929, 0.014575, 8.506634], [8.124563, 1.557651, 10.657186], [6.761619, 2.344547, 0.004883], [6.758735, 3.905509, 2.140423], [6.760544, 2.345167, 4.26713], [6.756453, 3.904191, 6.397283], [6.760544, 2.345167, 8.527436], [6.758735, 3.905509, 10.654143], [5.408344, 4.688487, 0.004883], [5.408344, 6.26228, 2.13738], [5.408344, 4.687246, 4.26713], [5.408344, 6.24309, 6.397283], [5.408344, 4.687246, 8.527436], [5.408344, 6.26228, 10.657186], [3.998295, 6.922056, 0.004883], [3.994955, 8.553768, 2.225041], [4.058684, 7.010752, 4.287932], [4.053302, 8.587455, 6.397283], [4.058684, 7.010752, 8.506634], [3.994955, 8.553768, 10.569525]]}}, {"cell": "close-packed stack, pure, with no fault", "k_mesh": [17, 17, 6], "energy_eV": -141376.86864928063, "stress_GPa": [[-0.0061, -0.0, -0.0], [-0.0, -0.0061, 0.0], [-0.0, 0.0, -0.0593]], "total_site_moment_bohr_magnetons": 0.0, "start_made_by": "the ideal lattice", "start_angstrom": {"symbols": ["Ru", "Ru", "Ru", "Ru", "Ru", "Ru", "Ru", "Ru", "Ru", "Ru", "Ru", "Ru", "Ru", "Ru", "Ru", "Ru", "Ru", "Ru", "Ru", "Ru", "Ru", "Ru", "Ru", "Ru"], "cell": [[5.408, 0.0, 0.0], [2.704, 4.683465, 0.0], [0.0, 0.0, 12.786]], "positions": [[0.0, 0.0, 0.0], [6.76, 3.902888, 2.131], [1.352, 2.341733, 0.0], [5.408, 1.561155, 2.131], [2.704, 0.0, 0.0], [4.056, 3.902888, 2.131], [4.056, 2.341733, 0.0], [2.704, 1.561155, 2.131], [0.0, 0.0, 4.262], [6.76, 3.902888, 6.393], [1.352, 2.341733, 4.262], [5.408, 1.561155, 6.393], [2.704, 0.0, 4.262], [4.056, 3.902888, 6.393], [4.056, 2.341733, 4.262], [2.704, 1.561155, 6.393], [0.0, 0.0, 8.524], [6.76, 3.902888, 10.655], [1.352, 2.341733, 8.524], [5.408, 1.561155, 10.655], [2.704, 0.0, 8.524], [4.056, 3.902888, 10.655], [4.056, 2.341733, 8.524], [2.704, 1.561155, 10.655]]}, "relaxed_by_dft_angstrom": {"symbols": ["Ru", "Ru", "Ru", "Ru", "Ru", "Ru", "Ru", "Ru", "Ru", "Ru", "Ru", "Ru", "Ru", "Ru", "Ru", "Ru", "Ru", "Ru", "Ru", "Ru", "Ru", "Ru", "Ru", "Ru"], "cell": [[5.408, 0.0, 0.0], [2.704, 4.683465, 0.0], [0.0, 0.0, 12.786]], "positions": [[-0.0, 0.0, -0.0], [6.76, 3.902888, 2.131], [1.352, 2.341733, -0.0], [5.408, 1.561155, 2.131], [2.704, 0.0, -0.0], [4.056, 3.902888, 2.131], [4.056, 2.341733, -0.0], [2.704, 1.561155, 2.131], [-0.0, 0.0, 4.262], [6.76, 3.902888, 6.393], [1.352, 2.341733, 4.262], [5.408, 1.561155, 6.393], [2.704, 0.0, 4.262], [4.056, 3.902888, 6.393], [4.056, 2.341733, 4.262], [2.704, 1.561155, 6.393], [-0.0, 0.0, 8.524], [6.76, 3.902888, 10.655], [1.352, 2.341733, 8.524], [5.408, 1.561155, 10.655], [2.704, 0.0, 8.524], [4.056, 3.902888, 10.655], [4.056, 2.341733, 8.524], [2.704, 1.561155, 10.655]]}}, {"cell": "close-packed stack, pure, with a fault", "k_mesh": [17, 17, 6], "energy_eV": -141375.7587891387, "stress_GPa": [[0.8181, -0.0008, 0.0001], [-0.0008, 0.8171, -0.0001], [0.0001, -0.0001, -4.6224]], "total_site_moment_bohr_magnetons": 0.0, "start_made_by": "the ideal lattice", "start_angstrom": {"symbols": ["Ru", "Ru", "Ru", "Ru", "Ru", "Ru", "Ru", "Ru", "Ru", "Ru", "Ru", "Ru", "Ru", "Ru", "Ru", "Ru", "Ru", "Ru", "Ru", "Ru", "Ru", "Ru", "Ru", "Ru"], "cell": [[5.408, 0.0, 0.0], [2.704, 4.683465, 0.0], [-1.352, 0.780578, 12.786]], "positions": [[0.0, 0.0, 0.0], [6.76, 3.902888, 2.131], [1.352, 2.341733, 0.0], [5.408, 1.561155, 2.131], [2.704, 0.0, 0.0], [4.056, 3.902888, 2.131], [4.056, 2.341733, 0.0], [2.704, 1.561155, 2.131], [2.704, 4.683465, 4.262], [1.352, 3.902888, 6.393], [1.352, 2.341733, 4.262], [0.0, 1.561155, 6.393], [5.408, 4.683465, 4.262], [4.056, 3.902888, 6.393], [4.056, 2.341733, 4.262], [2.704, 1.561155, 6.393], [2.704, 4.683465, 8.524], [1.352, 3.902888, 10.655], [1.352, 2.341733, 8.524], [0.0, 1.561155, 10.655], [5.408, 4.683465, 8.524], [4.056, 3.902888, 10.655], [4.056, 2.341733, 8.524], [2.704, 1.561155, 10.655]]}, "relaxed_by_dft_angstrom": {"symbols": ["Ru", "Ru", "Ru", "Ru", "Ru", "Ru", "Ru", "Ru", "Ru", "Ru", "Ru", "Ru", "Ru", "Ru", "Ru", "Ru", "Ru", "Ru", "Ru", "Ru", "Ru", "Ru", "Ru", "Ru"], "cell": [[5.408, 0.0, 0.0], [2.704, 4.683465, 0.0], [-1.352, 0.780578, 12.786]], "positions": [[3.4e-05, -2e-05, 0.042559], [6.760016, 3.902878, 2.158645], [1.352034, 2.341713, 0.042559], [5.408016, 1.561146, 2.158645], [2.704034, -2e-05, 0.042559], [4.056016, 3.902878, 2.158645], [4.056034, 2.341713, 0.042559], [2.704016, 1.561146, 2.158645], [2.704011, 4.683459, 4.260442], [1.351989, 3.902894, 6.394558], [1.352011, 2.341726, 4.260442], [-1.1e-05, 1.561162, 6.394558], [5.408011, 4.683459, 4.260442], [4.055989, 3.902894, 6.394558], [4.056011, 2.341726, 4.260442], [2.703989, 1.561162, 6.394558], [2.703984, 4.683475, 8.496355], [1.351966, 3.902908, 10.612441], [1.351984, 2.341742, 8.496355], [-3.4e-05, 1.561175, 10.612441], [5.407984, 4.683475, 8.496355], [4.055966, 3.902908, 10.612441], [4.055984, 2.341742, 8.496355], [2.703966, 1.561175, 10.612441]]}}, {"cell": "close-packed stack, one Ba, with no fault", "k_mesh": [13, 13, 5], "energy_eV": -141444.48509203183, "stress_GPa": [[0.5541, -0.0, 0.0], [-0.0, 0.5541, 0.0], [0.0, 0.0, -2.9747]], "total_site_moment_bohr_magnetons": 0.0, "start_made_by": "relaxation in the learned potential PET-OMat", "start_angstrom": {"symbols": ["Ba", "Ru", "Ru", "Ru", "Ru", "Ru", "Ru", "Ru", "Ru", "Ru", "Ru", "Ru", "Ru", "Ru", "Ru", "Ru", "Ru", "Ru", "Ru", "Ru", "Ru", "Ru", "Ru", "Ru"], "cell": [[5.478, 0.0, 0.0], [2.739, 4.744087, 0.0], [0.0, 0.0, 12.948]], "positions": [[0.005126, 0.016424, -0.02275], [6.80415, 3.941842, 2.317941], [1.359386, 2.397266, -0.02275], [5.483126, 1.653761, 2.317941], [2.744126, -0.001173, -0.02275], [4.162102, 3.941842, 2.317941], [4.128866, 2.397266, -0.02275], [2.744126, 1.597786, 2.113698], [0.005126, 0.016424, 4.335644], [6.854399, 3.970853, 6.45125], [1.39702, 2.375538, 4.357807], [5.483126, 1.595739, 6.45125], [2.744126, 0.042282, 4.357807], [4.111854, 3.970853, 6.45125], [4.091232, 2.375538, 4.357807], [2.744126, 1.597786, 6.45125], [0.005126, 0.016424, 8.566856], [6.80415, 3.941842, 10.584559], [1.39702, 2.375538, 8.544693], [5.483126, 1.653761, 10.584559], [2.744126, 0.042282, 8.544693], [4.162102, 3.941842, 10.584559], [4.091232, 2.375538, 8.544693], [2.744126, 1.597786, 10.788801]]}, "relaxed_by_dft_angstrom": {"symbols": ["Ba", "Ru", "Ru", "Ru", "Ru", "Ru", "Ru", "Ru", "Ru", "Ru", "Ru", "Ru", "Ru", "Ru", "Ru", "Ru", "Ru", "Ru", "Ru", "Ru", "Ru", "Ru", "Ru", "Ru"], "cell": [[5.478, 0.0, 0.0], [2.739, 4.744087, 0.0], [0.0, 0.0, 12.948]], "positions": [[0.005126, 0.016424, -0.02275], [6.808887, 3.944577, 2.296746], [1.366705, 2.393041, -0.02275], [5.483126, 1.648292, 2.296746], [2.744126, 0.007277, -0.02275], [4.157365, 3.944577, 2.296746], [4.121547, 2.393041, -0.02275], [2.744126, 1.597786, 2.126569], [0.005126, 0.016424, 4.342332], [6.850551, 3.968631, 6.45125], [1.398331, 2.374781, 4.3454], [5.483126, 1.600182, 6.45125], [2.744126, 0.043796, 4.3454], [4.115701, 3.968631, 6.45125], [4.089921, 2.374781, 4.3454], [2.744126, 1.597786, 6.45125], [0.005126, 0.016424, 8.560168], [6.808887, 3.944577, 10.605754], [1.398331, 2.374781, 8.5571], [5.483126, 1.648292, 10.605754], [2.744126, 0.043796, 8.5571], [4.157365, 3.944577, 10.605754], [4.089921, 2.374781, 8.5571], [2.744126, 1.597786, 10.775931]]}}, {"cell": "close-packed stack, one Ba in layer 1 from a fault", "k_mesh": [13, 13, 5], "energy_eV": -141444.23580094794, "stress_GPa": [[0.4816, -0.0002, -0.1207], [-0.0002, 0.5031, 0.0771], [-0.1207, 0.0771, -6.3595]], "total_site_moment_bohr_magnetons": 0.0, "start_made_by": "relaxation in the learned potential PET-OMat", "start_angstrom": {"symbols": ["Ba", "Ru", "Ru", "Ru", "Ru", "Ru", "Ru", "Ru", "Ru", "Ru", "Ru", "Ru", "Ru", "Ru", "Ru", "Ru", "Ru", "Ru", "Ru", "Ru", "Ru", "Ru", "Ru", "Ru"], "cell": [[5.478, 0.0, 0.0], [2.739, 4.744087, 0.0], [-1.3695, 0.790681, 12.948]], "positions": [[-0.016102, 0.215283, -0.104437], [6.827906, 3.920182, 2.337537], [1.463217, 2.478234, 0.072853], [5.471816, 1.63841, 2.373499], [2.726126, -0.107181, 0.14637], [4.110762, 3.922353, 2.333547], [4.004275, 2.486443, 0.073519], [2.731388, 1.580027, 2.212765], [2.734029, 4.742346, 4.362586], [1.363369, 3.966591, 6.468187], [1.383896, 2.365758, 4.395637], [-0.014618, 1.577128, 6.473118], [5.467241, 4.758242, 4.385462], [4.10014, 3.955943, 6.48097], [4.078642, 2.368552, 4.387054], [2.738537, 1.575746, 6.46881], [2.743226, 4.729887, 8.557177], [1.363767, 3.848455, 10.610086], [1.36206, 2.387906, 8.531424], [0.086527, 1.621148, 10.554818], [5.458969, 4.728419, 8.563228], [4.100813, 3.959525, 10.805656], [4.101692, 2.39259, 8.559917], [2.638538, 1.621473, 10.551153]]}, "relaxed_by_dft_angstrom": {"symbols": ["Ba", "Ru", "Ru", "Ru", "Ru", "Ru", "Ru", "Ru", "Ru", "Ru", "Ru", "Ru", "Ru", "Ru", "Ru", "Ru", "Ru", "Ru", "Ru", "Ru", "Ru", "Ru", "Ru", "Ru"], "cell": [[5.478, 0.0, 0.0], [2.739, 4.744087, 0.0], [-1.3695, 0.790681, 12.948]], "positions": [[0.058687, -0.032437, -0.151278], [6.817201, 3.965396, 2.321983], [1.32057, 2.405517, 0.127685], [5.460718, 1.614692, 2.321598], [2.777518, 0.018789, 0.105812], [4.127061, 3.952614, 2.330903], [4.124141, 2.34043, 0.106776], [2.727254, 1.598055, 2.209445], [2.730054, 4.758039, 4.35365], [1.35709, 3.976993, 6.478257], [1.371853, 2.379666, 4.386283], [-0.019195, 1.593656, 6.477564], [5.466782, 4.777868, 4.37007], [4.097566, 3.968426, 6.490368], [4.081486, 2.378576, 4.370474], [2.734593, 1.592849, 6.454453], [2.737683, 4.754617, 8.559785], [1.347769, 3.876138, 10.583545], [1.361759, 2.384087, 8.552841], [0.064143, 1.653506, 10.586438], [5.448823, 4.757784, 8.57463], [4.101482, 3.966247, 10.807091], [4.090562, 2.404102, 8.575585], [2.640616, 1.64785, 10.606979]]}}, {"cell": "close-packed stack, one Ba in layer 2 from a fault", "k_mesh": [13, 13, 5], "energy_eV": -141443.71487402287, "stress_GPa": [[0.6618, -0.0793, -0.0979], [-0.0793, 0.5702, 0.0565], [-0.0979, 0.0565, -5.9988]], "total_site_moment_bohr_magnetons": 0.0, "start_made_by": "relaxation in the learned potential PET-OMat", "start_angstrom": {"symbols": ["Ru", "Ba", "Ru", "Ru", "Ru", "Ru", "Ru", "Ru", "Ru", "Ru", "Ru", "Ru", "Ru", "Ru", "Ru", "Ru", "Ru", "Ru", "Ru", "Ru", "Ru", "Ru", "Ru", "Ru"], "cell": [[5.478, 0.0, 0.0], [2.739, 4.744087, 0.0], [-1.3695, 0.790681, 12.948]], "positions": [[0.0991, 0.071306, -0.184416], [6.847871, 3.972574, 2.054877], [1.374083, 2.27964, -0.184416], [5.504697, 1.585331, 2.210434], [2.649255, 0.071197, -0.182182], [4.109865, 3.98897, 2.210793], [4.115228, 2.387541, 0.089445], [2.725669, 1.591472, 2.210793], [2.780867, 4.783364, 4.460762], [1.372379, 3.971126, 6.475523], [1.373205, 2.34522, 4.460762], [-0.012683, 1.608067, 6.513855], [5.44657, 4.781615, 4.459057], [4.115993, 3.949649, 6.500603], [4.116178, 2.386993, 4.30071], [2.762786, 1.605825, 6.500603], [2.743203, 4.748494, 8.562397], [1.341385, 3.98902, 10.68486], [1.38457, 2.395273, 8.562397], [0.011922, 1.593861, 10.691521], [5.484184, 4.759899, 8.584358], [4.146285, 3.994044, 10.694964], [4.104896, 2.393506, 8.561293], [2.739484, 1.557393, 10.694964]]}, "relaxed_by_dft_angstrom": {"symbols": ["Ru", "Ba", "Ru", "Ru", "Ru", "Ru", "Ru", "Ru", "Ru", "Ru", "Ru", "Ru", "Ru", "Ru", "Ru", "Ru", "Ru", "Ru", "Ru", "Ru", "Ru", "Ru", "Ru", "Ru"], "cell": [[5.478, 0.0, 0.0], [2.739, 4.744087, 0.0], [-1.3695, 0.790681, 12.948]], "positions": [[0.085263, 0.071597, -0.16362], [6.861672, 3.964606, 1.985418], [1.366913, 2.291478, -0.16362], [5.490234, 1.593681, 2.222135], [2.656019, 0.067291, -0.157235], [4.119501, 3.979841, 2.22218], [4.117709, 2.386109, 0.093743], [2.738392, 1.587691, 2.22218], [2.774212, 4.778392, 4.429661], [1.376716, 3.968622, 6.470411], [1.374183, 2.35347, 4.429661], [-0.012217, 1.607798, 6.510747], [5.45681, 4.775703, 4.437678], [4.115229, 3.948893, 6.496422], [4.115458, 2.387409, 4.319466], [2.763058, 1.606864, 6.496422], [2.73952, 4.750701, 8.569551], [1.334062, 3.993248, 10.676706], [1.380817, 2.397359, 8.569551], [0.013067, 1.5932, 10.716374], [5.482796, 4.7607, 8.586175], [4.146701, 3.997837, 10.701597], [4.10447, 2.393752, 8.560759], [2.736407, 1.555137, 10.701597]]}}, {"cell": "close-packed stack, one Ba in layer 3 from a fault", "k_mesh": [13, 13, 5], "energy_eV": -141443.26055667154, "stress_GPa": [[1.4855, 0.0017, 0.0623], [0.0017, 1.4874, -0.0359], [0.0623, -0.0359, -6.8124]], "total_site_moment_bohr_magnetons": 0.0, "start_made_by": "relaxation in the learned potential PET-OMat", "start_angstrom": {"symbols": ["Ru", "Ru", "Ru", "Ru", "Ru", "Ru", "Ru", "Ru", "Ba", "Ru", "Ru", "Ru", "Ru", "Ru", "Ru", "Ru", "Ru", "Ru", "Ru", "Ru", "Ru", "Ru", "Ru", "Ru"], "cell": [[5.478, 0.0, 0.0], [2.739, 4.744087, 0.0], [-1.3695, 0.790681, 12.948]], "positions": [[0.022215, 0.006558, 0.005415], [6.803439, 3.941161, 2.002218], [1.388131, 2.38067, -0.050401], [5.48336, 1.654717, 2.002218], [2.73114, 0.020766, -0.045371], [4.165456, 3.939906, 2.008947], [4.103373, 2.397542, -0.045371], [2.74714, 1.596046, 2.193244], [2.734968, 4.765798, 4.31207], [1.325341, 3.941344, 6.616252], [1.362367, 2.395545, 4.286954], [0.005153, 1.654711, 6.616252], [5.478027, 4.738722, 4.29095], [4.160949, 3.942508, 6.618851], [4.129946, 2.403778, 4.29095], [2.743864, 1.597938, 6.421761], [2.743839, 4.760676, 8.61113], [1.356533, 3.950422, 10.719856], [1.39957, 2.374066, 8.635063], [0.012887, 1.623159, 10.719856], [5.482804, 4.789881, 8.633924], [4.134046, 3.95804, 10.739502], [4.088029, 2.374061, 8.633924], [2.734431, 1.603384, 10.71577]]}, "relaxed_by_dft_angstrom": {"symbols": ["Ru", "Ru", "Ru", "Ru", "Ru", "Ru", "Ru", "Ru", "Ba", "Ru", "Ru", "Ru", "Ru", "Ru", "Ru", "Ru", "Ru", "Ru", "Ru", "Ru", "Ru", "Ru", "Ru", "Ru"], "cell": [[5.478, 0.0, 0.0], [2.739, 4.744087, 0.0], [-1.3695, 0.790681, 12.948]], "positions": [[0.0269, 0.003853, -0.008415], [6.819229, 3.95329, 2.01957], [1.373944, 2.388861, -0.035663], [5.480751, 1.634979, 2.01957], [2.726411, 0.006254, -0.032591], [4.151465, 3.947984, 2.023993], [4.113576, 2.408894, -0.032591], [2.745726, 1.596863, 2.172028], [2.745485, 4.759726, 4.297914], [1.33091, 3.945801, 6.605016], [1.365025, 2.39401, 4.277676], [0.004077, 1.64766, 6.605016], [5.484198, 4.751382, 4.284279], [4.155319, 3.945758, 6.606046], [4.122068, 2.392103, 4.284279], [2.743353, 1.598233, 6.440551], [2.743287, 4.760995, 8.625981], [1.347845, 3.933925, 10.721156], [1.398518, 2.374673, 8.628848], [0.02283, 1.638932, 10.721156], [5.482866, 4.788868, 8.628825], [4.139933, 3.954641, 10.73713], [4.088938, 2.374514, 8.628825], [2.724355, 1.609201, 10.715361]]}}], "run_times": ["r²SCAN lattice constants in the DFT code (2 atoms): 54 s on 16 vCPUs (Intel Xeon).", "r²SCAN equation of state in the DFT code (2 atoms): 19 s on 16 vCPUs (AMD EPYC).", "vibrations with the learned potential PET-OMat (96 atoms): 56 s on 16 vCPUs (AMD EPYC).", "search for sites, and vibrations, with the learned potential PET-OMat (96 atoms): 72 s on 16 vCPUs (AMD EPYC).", "r²SCAN relaxation, 7 runs (24 to 96 atoms): 39 to 1,172 s each on 16 vCPUs (AMD EPYC, Intel Xeon).", "r²SCAN relaxation (24 atoms): 171 s on 60 vCPUs (AMD EPYC).", "search for states of lower symmetry with the learned potential PET-OMat (24 atoms): 27 s on 16 vCPUs (AMD EPYC)."]}